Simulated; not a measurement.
{"formula": "C8H7BrO", "space_group": "Cc", "property": "orbital make-up of the electronic states", "method": {"name": "r²SCAN+rVV10, with Löwdin's projections of the states", "program": "our DFT code", "known_error": "In our tests on 61 crystals, our DFT code and VASP agreed within 0.05 eV on a centre and 1 point on a share nine times in ten, but another choice of orbitals often changes a share by 10 to 60% of itself, and typically moves a centre by 0.1 eV, or by 0.3 for an early metal's d and 0.7 for a metal's p."}, "notes": ["Our DFT code projects the states on free atoms' orbitals, made orthogonal by Löwdin's method, and our own script averages over energy, so counts and shares are approximate.", "A shell's centre is the mean energy of the middle 80% of its filled states, over all its element's atoms, and its marks are the means around their 10% and 90% points. Its count includes its share of the bonds, so a formally empty shell has one too.", "What a shell has below the lowest energy that is counted, as in the 2s bands of N, O and F, is left out, so its count can be short.", "Energies are from the valence-band top, and states are counted down to −12 eV. A shell may have gaps between its marks, so its centre is a mean and needn't be a level. Weight in a distant band can pull a mark far out, and the centre too.", "The shares of the highest filled and the lowest empty state are means over any states that are degenerate with them. Those within 0.3 eV can differ, since a flatter band nearby can outweigh that state.", "The rest of the states lies in shells that aren't named, such as most elements' outer s, or in no orbital, as between the atoms.", "These states are calculated without spin–orbit coupling, which would split Br 4p.", "The remaining notes are on the crystal's structure and ground state.", "In a crystal of molecules, the gap in r²SCAN+rVV10 was typically 35 to 45% narrower than by G₀W₀ in our tests."], "values": {"filled_shells": {"C 2p": {"electrons_per_atom": 2.8, "centre_eV": -4.42, "lower_mark_eV": -8.8, "upper_mark_eV": -0.8}, "H 1s": {"electrons_per_atom": 0.7, "centre_eV": -4.97, "lower_mark_eV": -9.1, "upper_mark_eV": -2.9}, "O 2p": {"electrons_per_atom": 4.6, "centre_eV": -2.86, "lower_mark_eV": -6.2, "upper_mark_eV": 0.0}, "Br 4p": {"electrons_per_atom": 5.0, "centre_eV": -1.89, "lower_mark_eV": -5.1, "upper_mark_eV": -0.4}}, "shares_within_0.3_eV_of_the_valence_band_top_percent": {"O 2p": 45, "C 2p": 36, "Br 4p": 14, "H 1s": 1, "the rest": 3}, "shares_within_0.3_eV_of_the_conduction_band_bottom_percent": {"C 2p": 74, "O 2p": 17, "H 1s": 3, "Br 4p": 2, "the rest": 4}, "shares_of_the_highest_filled_state_percent": {"O 2p": 57, "C 2p": 30, "Br 4p": 8, "H 1s": 1, "the rest": 4}, "shares_of_the_lowest_empty_state_percent": {"C 2p": 75, "O 2p": 16, "Br 4p": 3, "H 1s": 2, "the rest": 4}}, "structure": {"cell": {"a": 18.412, "b": 6.743, "c": 5.795, "beta": 95.91}, "sites": [["C", "4a", 0, 0.1784, 0], ["C", "4a", 0.0335, 0.3209, 0.5731], ["C", "4a", 0.0723, 0.1932, 0.9543], ["C", "4a", 0.0898, 0.2627, 0.7397], ["C", "4a", 0.1667, 0.2711, 0.6826], ["C", "4a", 0.226, 0.2254, 0.8719], ["C", "4a", 0.4452, 0.2629, 0.3315], ["C", "4a", 0.4611, 0.1904, 0.1175], ["H", "4a", 0.0476, 0.3758, 0.4079], ["H", "4a", 0.1147, 0.1517, 0.0891], ["H", "4a", 0.2263, 0.0659, 0.909], ["H", "4a", 0.2175, 0.3027, 1.0321], ["H", "4a", 0.2787, 0.2663, 0.8172], ["H", "4a", 0.4175, 0.1447, -0.0116], ["H", "4a", 0.4864, 0.3776, 0.6651], ["O", "4a", 0.1804, 0.3091, 0.4847], ["Br", "4a", 0.3468, 0.2813, 0.398]], "relaxed_in": "r²SCAN+rVV10", "starting_structure": "a measured one from the Crystallography Open Database"}, "ground_state": {"method": "r²SCAN+rVV10", "program": "our DFT code", "energy_above_hull_meV_per_atom": 197, "magnetic_order": "none"}, "notes_on_the_results": {"notes": ["The remaining notes are on the crystal's structure and ground state.", "Its volume ends 6% smaller than in the measured structure from which it began. The calculation leaves out thermal and zero-point expansion."]}, "run_times": {"this_property": ["Our DFT code, r²SCAN+rVV10 single point with density of states (34 atoms, 80 k-points, 810-point k-mesh for the density of states): 85 s on 16 vCPUs (AMD EPYC)."]}}